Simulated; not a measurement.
{"series": "Ions by the loss of Cl from GeClX, in the gas", "what_changes": "the ligand X", "about": "These values are gathered from the members' own records, and the series may have further members that aren't given here. A pair of members is compared in the methods that have both. The methods disagree on it if two put it in opposite orders, each by more than any stated margin, and it's otherwise too close to tell if one is within that margin. Signs are counted likewise. A percentage is null where the mean size is within the margin. Agreement between methods doesn't show that they're right.", "quantities": [{"quantity": "the threshold at 0 K of dissociative attachment, with the electron on what is lost, in eV", "methods_and_checks": ["A threshold is the least energy that an electron has to bring for the parts at rest, with no barrier or resonance calculated, and a negative one means that the step gives out energy. Single points in PySCF, in a triple-zeta basis with diffuse functions (quadruple zeta for CCSD(T)), on ωB97X-D3(BJ) structures, with a shared spin–orbit shift and, unless the value is vertical, zero-point energy. A member may never have been made. Each ion has the lowest form that any start reached. Other isomers weren't searched for, and may lie lower. Thresholds of attachment aren't checked against measurements."], "members": [{"member": "e⁻ + GeHCl → GeH + Cl⁻ (X = H)", "ωB97M-V": 0.45, "PBE0-D3(BJ)": 0.52, "r²SCAN-D4": 0.5, "B2GP-PLYP-D3(BJ)": 0.49, "CCSD(T)": 0.45}, {"member": "e⁻ + GeMeCl → GeMe + Cl⁻ (X = Me)", "ωB97M-V": 0.59, "PBE0-D3(BJ)": 0.64, "r²SCAN-D4": 0.62, "B2GP-PLYP-D3(BJ)": 0.63, "CCSD(T)": 0.6}, {"member": "e⁻ + GeEtCl → GeEt + Cl⁻ (X = Et)", "ωB97M-V": 0.59, "PBE0-D3(BJ)": 0.64, "r²SCAN-D4": 0.62, "B2GP-PLYP-D3(BJ)": 0.63, "CCSD(T)": 0.61}, {"member": "e⁻ + GeFCl → GeF + Cl⁻ (X = F)", "ωB97M-V": 0.64, "PBE0-D3(BJ)": 0.7, "r²SCAN-D4": 0.71, "B2GP-PLYP-D3(BJ)": 0.68, "CCSD(T)": 0.67}, {"member": "e⁻ + GeCl2 → GeCl + Cl⁻ (X = Cl)", "ωB97M-V": 0.48, "PBE0-D3(BJ)": 0.55, "r²SCAN-D4": 0.55, "B2GP-PLYP-D3(BJ)": 0.53, "CCSD(T)": 0.5}, {"member": "e⁻ + GeClBr → GeBr + Cl⁻ (X = Br)", "ωB97M-V": 0.43, "PBE0-D3(BJ)": 0.5, "r²SCAN-D4": 0.5, "B2GP-PLYP-D3(BJ)": 0.48, "CCSD(T)": 0.45}, {"member": "e⁻ + GeClI → GeI + Cl⁻ (X = I)", "ωB97M-V": 0.35, "PBE0-D3(BJ)": 0.42, "r²SCAN-D4": 0.41, "B2GP-PLYP-D3(BJ)": 0.4, "CCSD(T)": 0.36}, {"member": "e⁻ + GeCl(NH2) → Ge(NH2) + Cl⁻ (X = NH2, amido)", "ωB97M-V": 0.61, "PBE0-D3(BJ)": 0.65, "r²SCAN-D4": 0.63, "B2GP-PLYP-D3(BJ)": 0.64, "CCSD(T)": 0.62}, {"member": "e⁻ + GeCl(NMe2) → Ge(NMe2) + Cl⁻ (X = NMe2, dimethylamido)", "ωB97M-V": 0.63, "PBE0-D3(BJ)": 0.66, "r²SCAN-D4": 0.64, "B2GP-PLYP-D3(BJ)": 0.66, "CCSD(T)": 0.64}, {"member": "e⁻ + GeCl(OH) → Ge(OH) + Cl⁻ (X = OH, hydroxo)", "ωB97M-V": 0.72, "PBE0-D3(BJ)": 0.76, "r²SCAN-D4": 0.76, "B2GP-PLYP-D3(BJ)": 0.75, "CCSD(T)": 0.73}, {"member": "e⁻ + GeCl(OMe) → Ge(OMe) + Cl⁻ (X = OMe, methoxo)", "ωB97M-V": 0.73, "PBE0-D3(BJ)": 0.78, "r²SCAN-D4": 0.76, "B2GP-PLYP-D3(BJ)": 0.77, "CCSD(T)": 0.75}, {"member": "e⁻ + GeCl(OEt) → Ge(OEt) + Cl⁻ (X = OEt, ethoxo)", "ωB97M-V": 0.74, "PBE0-D3(BJ)": 0.77, "r²SCAN-D4": 0.76, "B2GP-PLYP-D3(BJ)": 0.77, "CCSD(T)": 0.75}], "agreement": {"margin": 0.05, "all methods": {"on_each_member's_sign": {"agree": 12, "disagree": 0}, "on_each_pair's_order": {"agree": 47, "disagree": 0, "too_close_to_tell": 19}}, "PBE0-D3(BJ) against ωB97M-V": {"on_each_member's_sign": {"agree": 12, "disagree": 0}, "on_each_pair's_order": {"agree": 50, "disagree": 0, "too_close_to_tell": 16}, "mean_difference": 0.0525, "mean_absolute_difference_as_percent_of_the_mean_size": 9.1, "mean_absolute_difference_in_changes_between_members_as_percent_of_their_mean_size": 12.1}, "r²SCAN-D4 against ωB97M-V": {"on_each_member's_sign": {"agree": 12, "disagree": 0}, "on_each_pair's_order": {"agree": 47, "disagree": 0, "too_close_to_tell": 19}, "mean_difference": 0.0417, "mean_absolute_difference_as_percent_of_the_mean_size": 7.2, "mean_absolute_difference_in_changes_between_members_as_percent_of_their_mean_size": 17.1}, "B2GP-PLYP-D3(BJ) against ωB97M-V": {"on_each_member's_sign": {"agree": 12, "disagree": 0}, "on_each_pair's_order": {"agree": 50, "disagree": 0, "too_close_to_tell": 16}, "mean_difference": 0.0392, "mean_absolute_difference_as_percent_of_the_mean_size": 6.8, "mean_absolute_difference_in_changes_between_members_as_percent_of_their_mean_size": 6.0}, "CCSD(T) against ωB97M-V": {"on_each_member's_sign": {"agree": 12, "disagree": 0}, "on_each_pair's_order": {"agree": 50, "disagree": 0, "too_close_to_tell": 16}, "mean_difference": 0.0142, "mean_absolute_difference_as_percent_of_the_mean_size": 2.4, "mean_absolute_difference_in_changes_between_members_as_percent_of_their_mean_size": 5.8}}}, {"quantity": "the threshold at 0 K of dissociative ionisation, in eV", "methods_and_checks": ["A threshold is the least energy that an electron has to bring for the parts at rest, with no barrier or resonance calculated, and a negative one means that the step gives out energy. Single points in PySCF, in a triple-zeta basis with diffuse functions (quadruple zeta for CCSD(T)), on ωB97X-D3(BJ) structures, with a shared spin–orbit shift and, unless the value is vertical, zero-point energy. A member may never have been made. Each ion has the lowest form that any start reached. Other isomers weren't searched for, and may lie lower. The check that follows covers only the members that are marked as within it. On 16 measured thresholds of dissociative ionisation (of halomethanes, three hydrides and three carbonyls), ωB97M-V is off by a mean of 0.25 eV (2.1%), which passes the limit of 3% that was set beforehand, as do its trends."], "members": [{"member": "e⁻ + GeHCl → GeH⁺ + Cl + 2 e⁻ (X = H)", "ωB97M-V": 11.71, "PBE0-D3(BJ)": 11.88, "r²SCAN-D4": 12.07, "B2GP-PLYP-D3(BJ)": 11.73, "CCSD(T)": 11.75}, {"member": "e⁻ + GeMeCl → GeMe⁺ + Cl + 2 e⁻ (X = Me)", "ωB97M-V": 11.07, "PBE0-D3(BJ)": 11.17, "r²SCAN-D4": 11.31, "B2GP-PLYP-D3(BJ)": 11.09, "CCSD(T)": 11.13}, {"member": "e⁻ + GeEtCl → GeEt⁺ + Cl + 2 e⁻ (X = Et)", "ωB97M-V": 10.92, "PBE0-D3(BJ)": 10.98, "r²SCAN-D4": 11.09, "B2GP-PLYP-D3(BJ)": 10.96, "CCSD(T)": 11.01}, {"member": "e⁻ + GeFCl → GeF⁺ + Cl + 2 e⁻ (X = F)", "ωB97M-V": 11.65, "PBE0-D3(BJ)": 11.79, "r²SCAN-D4": 11.92, "B2GP-PLYP-D3(BJ)": 11.66, "CCSD(T)": 11.68}, {"member": "e⁻ + GeCl2 → GeCl⁺ + Cl + 2 e⁻ (X = Cl)", "ωB97M-V": 11.38, "PBE0-D3(BJ)": 11.49, "r²SCAN-D4": 11.6, "B2GP-PLYP-D3(BJ)": 11.38, "CCSD(T)": 11.4}, {"member": "e⁻ + GeClBr → GeBr⁺ + Cl + 2 e⁻ (X = Br)", "ωB97M-V": 11.28, "PBE0-D3(BJ)": 11.37, "r²SCAN-D4": 11.46, "B2GP-PLYP-D3(BJ)": 11.25, "CCSD(T)": 11.27}, {"member": "e⁻ + GeClI → GeI⁺ + Cl + 2 e⁻ (X = I)", "ωB97M-V": 11.14, "PBE0-D3(BJ)": 11.19, "r²SCAN-D4": 11.28, "B2GP-PLYP-D3(BJ)": 11.06, "CCSD(T)": 11.07}, {"member": "e⁻ + GeCl(NH2) → Ge(NH2)⁺ + Cl + 2 e⁻ (X = NH2, amido)", "ωB97M-V": 10.95, "PBE0-D3(BJ)": 11.06, "r²SCAN-D4": 11.18, "B2GP-PLYP-D3(BJ)": 10.96, "CCSD(T)": 10.99}, {"member": "e⁻ + GeCl(NMe2) → Ge(NMe2)⁺ + Cl + 2 e⁻ (X = NMe2, dimethylamido)", "ωB97M-V": 10.61, "PBE0-D3(BJ)": 10.69, "r²SCAN-D4": 10.78, "B2GP-PLYP-D3(BJ)": 10.57, "CCSD(T)": 10.6}, {"member": "e⁻ + GeCl(OH) → Ge(OH)⁺ + Cl + 2 e⁻ (X = OH, hydroxo)", "ωB97M-V": 11.07, "PBE0-D3(BJ)": 11.2, "r²SCAN-D4": 11.3, "B2GP-PLYP-D3(BJ)": 11.07, "CCSD(T)": 11.12}, {"member": "e⁻ + GeCl(OMe) → Ge(OMe)⁺ + Cl + 2 e⁻ (X = OMe, methoxo)", "ωB97M-V": 10.73, "PBE0-D3(BJ)": 10.83, "r²SCAN-D4": 10.9, "B2GP-PLYP-D3(BJ)": 10.68, "CCSD(T)": 10.73}, {"member": "e⁻ + GeCl(OEt) → Ge(OEt)⁺ + Cl + 2 e⁻ (X = OEt, ethoxo)", "ωB97M-V": 10.64, "PBE0-D3(BJ)": 10.72, "r²SCAN-D4": 10.78, "B2GP-PLYP-D3(BJ)": 10.58, "CCSD(T)": 10.64}], "agreement": {"margin": 0.05, "all methods": {"on_each_member's_sign": {"agree": 12, "disagree": 0}, "on_each_pair's_order": {"agree": 61, "disagree": 1, "too_close_to_tell": 4}}, "PBE0-D3(BJ) against ωB97M-V": {"on_each_member's_sign": {"agree": 12, "disagree": 0}, "on_each_pair's_order": {"agree": 61, "disagree": 0, "too_close_to_tell": 5}, "mean_difference": 0.102, "mean_absolute_difference_as_percent_of_the_mean_size": 0.9, "mean_absolute_difference_in_changes_between_members_as_percent_of_their_mean_size": 9.2}, "r²SCAN-D4 against ωB97M-V": {"on_each_member's_sign": {"agree": 12, "disagree": 0}, "on_each_pair's_order": {"agree": 61, "disagree": 0, "too_close_to_tell": 5}, "mean_difference": 0.21, "mean_absolute_difference_as_percent_of_the_mean_size": 1.9, "mean_absolute_difference_in_changes_between_members_as_percent_of_their_mean_size": 16.4}, "B2GP-PLYP-D3(BJ) against ωB97M-V": {"on_each_member's_sign": {"agree": 12, "disagree": 0}, "on_each_pair's_order": {"agree": 61, "disagree": 0, "too_close_to_tell": 5}, "mean_difference": -0.0133, "mean_absolute_difference_as_percent_of_the_mean_size": 0.3, "mean_absolute_difference_in_changes_between_members_as_percent_of_their_mean_size": 10.3}, "CCSD(T) against ωB97M-V": {"on_each_member's_sign": {"agree": 12, "disagree": 0}, "on_each_pair's_order": {"agree": 61, "disagree": 1, "too_close_to_tell": 4}, "mean_difference": 0.02, "mean_absolute_difference_as_percent_of_the_mean_size": 0.3, "mean_absolute_difference_in_changes_between_members_as_percent_of_their_mean_size": 11.2}}}, {"quantity": "the threshold at 0 K of dissociative attachment, with the electron on what remains, in eV", "methods_and_checks": ["A threshold is the least energy that an electron has to bring for the parts at rest, with no barrier or resonance calculated, and a negative one means that the step gives out energy. Single points in PySCF, in a triple-zeta basis with diffuse functions (quadruple zeta for CCSD(T)), on ωB97X-D3(BJ) structures, with a shared spin–orbit shift and, unless the value is vertical, zero-point energy. A member may never have been made. Each ion has the lowest form that any start reached. Other isomers weren't searched for, and may lie lower. Thresholds of attachment aren't checked against measurements."], "members": [{"member": "e⁻ + GeHCl → GeH⁻ + Cl (X = H)", "ωB97M-V": 2.97, "PBE0-D3(BJ)": 2.82, "r²SCAN-D4": 2.72, "B2GP-PLYP-D3(BJ)": 2.92, "CCSD(T)": 2.82}, {"member": "e⁻ + GeMeCl → GeMe⁻ + Cl (X = Me)", "ωB97M-V": 3.46, "PBE0-D3(BJ)": 3.31, "r²SCAN-D4": 3.23, "B2GP-PLYP-D3(BJ)": 3.39, "CCSD(T)": 3.3}, {"member": "e⁻ + GeEtCl → GeEt⁻ + Cl (X = Et)", "ωB97M-V": 3.42, "PBE0-D3(BJ)": 3.26, "r²SCAN-D4": 3.17, "B2GP-PLYP-D3(BJ)": 3.34, "CCSD(T)": 3.24}, {"member": "e⁻ + GeFCl → GeF⁻ + Cl (X = F)", "ωB97M-V": 3.32, "PBE0-D3(BJ)": 3.18, "r²SCAN-D4": 3.16, "B2GP-PLYP-D3(BJ)": 3.27, "CCSD(T)": 3.22}, {"member": "e⁻ + GeCl2 → GeCl⁻ + Cl (X = Cl)", "ωB97M-V": 2.85, "PBE0-D3(BJ)": 2.74, "r²SCAN-D4": 2.72, "B2GP-PLYP-D3(BJ)": 2.8, "CCSD(T)": 2.73}, {"member": "e⁻ + GeClBr → GeBr⁻ + Cl (X = Br)", "ωB97M-V": 2.7, "PBE0-D3(BJ)": 2.62, "r²SCAN-D4": 2.6, "B2GP-PLYP-D3(BJ)": 2.67, "CCSD(T)": 2.57}, {"member": "e⁻ + GeClI → GeI⁻ + Cl (X = I)", "ωB97M-V": 2.48, "PBE0-D3(BJ)": 2.42, "r²SCAN-D4": 2.39, "B2GP-PLYP-D3(BJ)": 2.48, "CCSD(T)": 2.36}, {"member": "e⁻ + GeCl(NH2) → Ge(NH2)⁻ + Cl (X = NH2, amido)", "ωB97M-V": 4.04, "PBE0-D3(BJ)": 3.89, "r²SCAN-D4": 3.86, "B2GP-PLYP-D3(BJ)": 3.99, "CCSD(T)": 3.91}, {"member": "e⁻ + GeCl(NMe2) → Ge(NMe2)⁻ + Cl (X = NMe2, dimethylamido)", "note": "The singlet of Ge(NMe2)⁻ lies too close to its triplet to be sure of its spin.", "ωB97M-V": 3.95, "PBE0-D3(BJ)": 3.8, "r²SCAN-D4": 3.77, "B2GP-PLYP-D3(BJ)": 3.92, "CCSD(T)": 3.84}, {"member": "e⁻ + GeCl(OH) → Ge(OH)⁻ + Cl (X = OH, hydroxo)", "ωB97M-V": 3.77, "PBE0-D3(BJ)": 3.62, "r²SCAN-D4": 3.59, "B2GP-PLYP-D3(BJ)": 3.71, "CCSD(T)": 3.64}, {"member": "e⁻ + GeCl(OMe) → Ge(OMe)⁻ + Cl (X = OMe, methoxo)", "ωB97M-V": 3.7, "PBE0-D3(BJ)": 3.54, "r²SCAN-D4": 3.51, "B2GP-PLYP-D3(BJ)": 3.66, "CCSD(T)": 3.58}, {"member": "e⁻ + GeCl(OEt) → Ge(OEt)⁻ + Cl (X = OEt, ethoxo)", "ωB97M-V": 3.71, "PBE0-D3(BJ)": 3.55, "r²SCAN-D4": 3.52, "B2GP-PLYP-D3(BJ)": 3.67, "CCSD(T)": 3.6}], "agreement": {"margin": 0.05, "all methods": {"on_each_member's_sign": {"agree": 12, "disagree": 0}, "on_each_pair's_order": {"agree": 60, "disagree": 0, "too_close_to_tell": 6}}, "PBE0-D3(BJ) against ωB97M-V": {"on_each_member's_sign": {"agree": 12, "disagree": 0}, "on_each_pair's_order": {"agree": 64, "disagree": 0, "too_close_to_tell": 2}, "mean_difference": -0.135, "mean_absolute_difference_as_percent_of_the_mean_size": 4.0, "mean_absolute_difference_in_changes_between_members_as_percent_of_their_mean_size": 5.6}, "r²SCAN-D4 against ωB97M-V": {"on_each_member's_sign": {"agree": 12, "disagree": 0}, "on_each_pair's_order": {"agree": 62, "disagree": 0, "too_close_to_tell": 4}, "mean_difference": -0.178, "mean_absolute_difference_as_percent_of_the_mean_size": 5.3, "mean_absolute_difference_in_changes_between_members_as_percent_of_their_mean_size": 10.0}, "B2GP-PLYP-D3(BJ) against ωB97M-V": {"on_each_member's_sign": {"agree": 12, "disagree": 0}, "on_each_pair's_order": {"agree": 62, "disagree": 0, "too_close_to_tell": 4}, "mean_difference": -0.0458, "mean_absolute_difference_as_percent_of_the_mean_size": 1.4, "mean_absolute_difference_in_changes_between_members_as_percent_of_their_mean_size": 3.9}, "CCSD(T) against ωB97M-V": {"on_each_member's_sign": {"agree": 12, "disagree": 0}, "on_each_pair's_order": {"agree": 62, "disagree": 0, "too_close_to_tell": 4}, "mean_difference": -0.13, "mean_absolute_difference_as_percent_of_the_mean_size": 3.9, "mean_absolute_difference_in_changes_between_members_as_percent_of_their_mean_size": 4.3}}}]}